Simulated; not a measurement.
{"formula": "Ag2Sn3Te4", "space_group": "C2/m", "property": "Mössbauer parameters", "of": {"nucleus": "119Sn"}, "method": {"name": "r²SCAN+rVV10", "program": "dft", "known_error": "In our tests its isomer shifts missed 27 measured ones by 0.12 mm/s on average, and its splittings were typically a quarter off, and too large for tin(II)."}, "notes": ["The parameters are for atoms at rest. Velocities are for the γ ray of 23.87 keV. The splitting has the sign of eQVzz, for the excited level's tabulated quadrupole moment Q of −132 mb (Stone, IAEA, INDC(NDS)-0833, 2021). A site's number counts its element's sites in the structure's order.", "The isomer shift is against CaSnO₃ or SnO₂, from the density at the nucleus by a straight line that is fitted to the measured shifts of 27 sites. How well it ranks similar crystals hasn't been tested.", "Spin–orbit coupling is left out, which can move the gradients at and beside Sn and Te. In our tests it moved some heavy elements' by next to nothing, and Bi's in Bi₂Se₃ by over half.", "The remaining notes are on the crystal's structure and ground state.", "r²SCAN+rVV10 puts Cu's and Ag's filled d levels too high, so such a compound's gap is typically 0.6 to 1.1 eV too narrow, and can close."], "values": {"sites": {"Sn1": {"isomer_shift_mm_per_s": 3.56, "quadrupole_splitting_mm_per_s": 0.44, "Vzz_1e21_V_per_m2": -5.3, "asymmetry": 0.12, "Vzz_axis": "along c (towards a neighbouring Te)"}, "Sn2": {"isomer_shift_mm_per_s": 3.49, "quadrupole_splitting_mm_per_s": 0.43, "Vzz_1e21_V_per_m2": -5.13, "asymmetry": 0.17, "Vzz_axis": "towards a neighbouring Te"}}, "mean_isomer_shift_mm_per_s": 3.51}, "structure": {"cell": {"a": 14.663, "b": 4.528, "c": 9.91, "beta": 127.74}, "sites": [["Ag", "4i", 0.3107, 0, 0.6074], ["Sn", "2a", 0, 0, 0], ["Sn", "4i", 0.3753, 0, 0.2546], ["Te", "4i", 0.0629, 0, 0.3665], ["Te", "4i", 0.3181, 0, 0.9083]], "relaxed_in": "r²SCAN+rVV10", "starting_structure": "a calculated one from the Alexandria database"}, "ground_state": {"method": "r²SCAN+rVV10", "program": "dft", "energy_above_hull_meV_per_atom": 41, "magnetic_order": "none"}, "notes_on_the_results": {"notes": ["By Löwdin's projections, Sn1's valence shell holds 1.90 s and 1.95 p electrons, of which the p orbital along the axis of Vzz holds 0.68 electrons, and the two across it 0.63 each on average; Sn2's valence shell holds 1.89 s and 1.92 p electrons, of which the p orbital along the axis of Vzz holds 0.67 electrons, and the two across it 0.63 each on average. These counts move charge from anions to cations, so they compare only between sites with like neighbours, and to about 0.03 electron. In our tests an imbalance of under 0.2 electron followed the gradient poorly. In a few test crystals an s electron was worth about +3.6 mm/s of shift, and a p electron −0.4."]}, "run_times": {"this_property": ["r²SCAN+rVV10 single point with electric field gradients (9 atoms, 160 k-points): 27 s on 4 vCPUs (AMD EPYC).", "r²SCAN+rVV10 single point (9 atoms, 160 k-points): 34 s on 4 vCPUs (AMD EPYC).", "Together these used 4.1 vCPU-minutes."]}}